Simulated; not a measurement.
{"formula": "ZnMo2O7", "space_group": "P2_1", "property": "surface energy and band edges", "of": {"face": "(0 1 0)", "terminations": ["half a plane of O, with Mo at 1.53 Å beneath it as cut", "half a plane of O, with Mo at 1.68 Å beneath it as cut"]}, "method": {"name": "r²SCAN on a slab", "program": "dft"}, "notes": ["The cut leaves half of one plane on each side, and a face that ends in a whole plane can have very different values.", "The cut breaks 2.4 Mo–O (2.39 Å) and 2.4 Zn–O (1.96 Å) bonds per nm², for the two new faces together.", "The slab's two sides differ, so its energy and stress are their means, and any pair of numbers is in the order of the terminations.", "The slab is bare and stoichiometric. A learned potential (PET-OMat) chose its cut.", "The remaining notes are on the crystal's structure and ground state.", "In a wide-gap oxide of Ti, V, Nb, Ta, Mo or W, the gap in r²SCAN is typically 0 to 15% below the measured edge of absorption, by our tests."], "caution": "Some of these results are doubtful; see the notes after them.", "values": {"mean_surface_energy_J_per_m2": null, "ionisation_energy_eV": null, "electron_affinity_eV": null}, "structure": {"cell": {"a": 5.303, "b": 8.843, "c": 7.757, "beta": 84.76}, "sites": [["Zn", "2a", 0.148, 0, 0.3988], ["Mo", "2a", 0.3249, 0.4749, 0.8893], ["Mo", "2a", 0.3853, 0.6155, 0.3385], ["O", "2a", 0.0248, 0.5058, 0.8195], ["O", "2a", 0.1965, 0.4894, 0.4658], ["O", "2a", 0.2543, 0.7882, 0.409], ["O", "2a", 0.3099, 0.0889, 0.5983], ["O", "2a", 0.4023, 0.2853, 0.8654], ["O", "2a", 0.3266, 0.5333, 0.1191], ["O", "2a", 0.4558, 0.0772, 0.244]], "relaxed_in": "r²SCAN", "starting_structure": "a calculated one from the Alexandria database", "slab": {"atoms": 60, "thickness_A": 26.5, "surface_cell": {"a": 5.3, "b": 7.76, "gamma": 84.8}}}, "ground_state": {"method": "r²SCAN", "program": "dft", "energy_above_hull_meV_per_atom": 52, "magnetic_order": "none"}, "notes_on_the_results": {"notes": ["As cut, the slab has an electric field inside, from a polar cut or from charge that passes between its sides, and it wasn't relaxed. Another termination of this face needn't have one. Such a field tilts a slab's levels, and makes its energy depend on its thickness. So its figures are unreliable, and none is given as a value.", "The remaining notes are on the crystal's structure and ground state.", "The crystal's relaxation moved far from the starting structure."], "on_the_method": {"known_error": "None applies, since it gives no value."}}, "run_times": {"this_property": ["The learned potential PET-OMat, first guess at the structure, which DFT may not use (20 atoms): 18 s on 4 vCPUs (AMD EPYC).", "The learned potential PET-OMat, screening and relaxations of candidate slabs, 4 runs (at most 128 atoms): from 3.6 min (1 face) to 13 min (13 faces) on 16 vCPUs, summing to 26 min.", "r²SCAN relaxation in a fixed cell (60 atoms, 4 k-points, cell with vacuum, 12 steps): 60 s on 16 vCPUs (AMD EPYC).", "r²SCAN single point (60 atoms, 9 k-points, cell with vacuum): 26 s on 16 vCPUs (AMD EPYC).", "r²SCAN single point, 4 runs (20 atoms): from 11 s (36 k-points) to 32 s (42 k-points) on 4 vCPUs, summing to 92 s.", "r²SCAN single point, 2 runs (cell with vacuum): 2.4 min (60 atoms, 12 k-points) and 3.9 min (100 atoms, 6 k-points) on 4 vCPUs (Intel Xeon 6975P-C).", "r²SCAN single point, 3 runs (cell with vacuum): from 22 s (60 atoms, 4 k-points) to 73 s (100 atoms, 9 k-points) on 16 vCPUs (Intel Xeon), summing to 2.2 min.", "r²SCAN relaxation in a fixed cell, 2 runs (4 k-points, cell with vacuum): 53 s (60 atoms, 7 steps) and 71 s (100 atoms, 8 steps) on 16 vCPUs (Intel Xeon).", "r²SCAN single point with band energies (100 atoms, 9 k-points, bands at 16 k-points, cell with vacuum): 3.6 min on 16 vCPUs (Intel Xeon).", "r²SCAN single point with band energies, 2 runs (20 atoms, bands at 1 k-point): 8 s (20 k-points) and 9 s (24 k-points) on 4 vCPUs.", "HSE06 single point with band energies (20 atoms, 20 k-points, bands at 4 k-points): 42 s on 16 vCPUs (Intel Xeon).", "HSE06 single point (60 atoms, 4 k-points, cell with vacuum): 3.0 min on 16 vCPUs (Intel Xeon).", "Together these used 11 vCPU-hours.", "These runs were for 4 cuts of its faces together."]}}